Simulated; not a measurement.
{"formula": "SrCrTeO6", "space_group": "P312", "property": "band gap", "method": {"name": "HSE06, without phonons or spin–orbit coupling, but for the values that name the coupling", "program": "dft", "known_error": "In our tests on 44 magnetic insulators of 3d metals, HSE06 missed the measured gap, mostly an edge of absorption, by 0.7 eV on average, and was usually too wide."}, "notes": ["Whether the gap is direct is judged in the zone of the magnetic cell, which is 4 times as large as the crystal's primitive cell and folds its bands.", "Excitations within a partly filled d shell can absorb light far below this gap.", "That is with the moments along c, and is only an estimate, since a magnet's band edges may be other states in the two methods.", "The remaining notes are on the crystal's structure and ground state.", "r²SCAN can choose the wrong magnetic order, or give one to a crystal that really has none."], "caution": "The crystal's structure or ground state is in some doubt; see the notes after the results.", "values": {"band_gap_eV": 2.92, "gap_type": "direct", "least_direct_gap_eV": 2.92, "band_gap_with_spin_orbit_eV": 2.92}, "structure": {"cell": {"a": 5.118, "c": 5.395}, "sites": [["Sr", "1a", 0, 0, 0], ["Cr", "1d", "1/3", "2/3", 0.5], ["Te", "1f", "2/3", "1/3", 0.5], ["O", "6l", 0.002, 0.3846, 0.7002]], "relaxed_in": "r²SCAN", "starting_structure": "a calculated one, made by putting other elements into a structure from the Materials Project or the Crystallography Open Database and relaxing it with the learned potential PET-OMat"}, "ground_state": {"method": "r²SCAN", "program": "dft", "energy_above_hull_meV_per_atom": 13, "band_gap_eV": 0.95, "band_gap_with_spin_orbit_eV": 0.95, "magnetic_order": "antiferromagnetic"}, "notes_on_the_results": {"notes": ["Spin–orbit coupling doesn't change the gap in r²SCAN on this structure, and so is taken not to change HSE06's.", "The remaining notes are on the crystal's structure and ground state.", "In its magnetic order, a distortion strains the crystal by up to 1.2% and shifts atoms by up to 0.08 Å, which is averaged out in the structure that is given."]}, "run_times": {"this_property": ["HSE06 single point with band energies (36 atoms, 16 k-points, bands at 4 k-points, spin-polarised): 2.7 min on 16 vCPUs (AMD EPYC)."]}}